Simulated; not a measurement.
{"formula": "LaCoGa4", "space_group": "Pmma", "property": "optical response and colour of a metal", "method": {"name": "r²SCAN", "program": "dft", "known_error": "In our tests on 21 metals, its reflectance near 633 nm missed the measured one by 4 percentage points in the median, but by 19 to 28 in copper, TiN and AuAl₂, and in an earlier test by 38 in VN."}, "notes": ["The spectrum is that of independent particles, without local fields or spin–orbit coupling. The free electrons' damping isn't calculated, but taken as 0.1 eV. The transitions between bands are smeared by 0.1 eV, and their lifetimes, which would smooth peaks and dips, are left out.", "A reflectance is a flat surface's at normal incidence, and the colour is that of its mirror reflection in daylight. They and ε are means over polarisations. The film is free-standing and has that mean ε, and the sunlight is AM1.5G. The sphere is far smaller than the wavelength, and a value for a range is a mean over photon energy.", "r²SCAN misplaces the f levels of La, so the transitions from or to them are unreliable.", "The lowest plasmon is taken as the first energy at which ε₁ rises through zero with an ε₂ under 2, or under 5 if that zero is sharp. The strongest peak of energy loss can lie far higher. Over 8 eV ε₁ often grazes zero, so the plasmon can be many eV wide, and another zero could have counted. Its energy hasn't been tested against measurement.", "The remaining notes are on the crystal's structure and ground state.", "r²SCAN puts the magnetic metals Cr, Fe and Co too low in energy beside many of their compounds, so one that has been made can seem unstable, most of all where that element is among its competing phases."], "structure": {"cell": {"a": 7.562, "b": 4.046, "c": 7.009}, "sites": [["La", "2e", 0.25, 0, 0.3846], ["Co", "2e", 0.25, 0, 0.8177], ["Ga", "2a", 0, 0, 0], ["Ga", "2f", 0.25, 0.5, 0.0483], ["Ga", "4j", 0.0711, 0.5, 0.7061]], "relaxed_in": "r²SCAN", "starting_structure": "a calculated one from the Alexandria database"}, "values": {"unscreened_plasma_energy_of_free_electrons_eV": 2.23, "least_unscreened_plasma_energy_over_polarisations_eV": 1.85, "polarisation_of_plasmon_and_onset": "along c", "lowest_plasmon_eV": 13.99, "interband_onset_eV": null, "reflectance_percent": {"450 nm": 54, "550 nm": 58, "633 nm": 60, "650 nm": 60}, "permittivity_at_633_nm": {"ε1": 0.68, "ε2": 32}, "interband_ε2": {"0.5 eV": 20, "0.75 eV": 27, "1 eV": 33, "1.25 eV": 43, "1.5 eV": 44, "2 eV": 31, "3 eV": 20, "5 eV": 9.9}, "colour_CIELAB": {"L*": 81, "a*": 1, "b*": 4, "C*": 4}, "sunlight_absorbed_by_an_opaque_piece_percent": 41, "daylight_through_a_10_nm_film_percent": 17, "width_of_hyperbolic_range_eV": 0.0, "absorption_of_a_small_sphere_in_water_um2_per_um3": {"400 to 700 nm": 11, "700 to 1350 nm": 2.6}, "mean_interband_ε2_from_800_to_2500_nm": 34}, "ground_state": {"method": "r²SCAN", "program": "dft", "energy_above_hull_meV_per_atom": 42, "magnetic_order": "none"}, "notes_on_the_results": {"notes": ["The free electrons' plasma energy is 2.23 eV (1.9 along a, 2.2 along b and 2.6 along c). The plasmon is given for light polarised along c, where the crystal conducts best. That polarisation's ε₁ first rises through zero at 0.38 eV, but with an ε₂ of 26 that is too damped to count as a plasmon. The lowest zero that is sharp, or has little loss, is the plasmon at 13.99 eV.", "Up to 8 eV, the mean ε₂ of the transitions between bands has a local peak of 44 at 1.4 eV. For light polarised along c, the ε₂ of the transitions between bands is already over 1 at 0.3 eV, the lowest energy that is looked at, so no onset is given. A clear window, in which it stays under 1 just above the plasmon, is looked for only where the plasmon lies under 5 eV.", "At 633 nm, by axis, ε is 0.08 + 32i along a, 7.0 + 26i along b and −5.0 + 38i along c. Depending on the polarisation, it reflects 61% along a, 55% along b and 66% along c, a contrast of 11 points.", "The absorption of a small sphere of it in water has no strong, clear peak between 0.5 and 5 eV, but rises to 52 μm² per μm³ by 5 eV. The sphere's plasmon needs ε₁ near −3.5 and a small ε₂.", "From 1.76 eV to 3.04 eV, ε₁ is negative for one polarisation and positive for another, and that is the widest of several such stretches. But to count as hyperbolic it has to be larger in size than ε₂ in both, and no such range is 0.05 eV wide. Within that stretch it comes nearest at 2.32 eV, where ε is −1.5 + 24i along a, 7.0 + 24i along b and −6.4 + 20i along c."]}, "run_times": {"this_property": ["r²SCAN single point with independent-particle optics (12 atoms, 270 k-points, 135-point k-mesh for the optics, 180 bands, k·p interpolation between the k-points): 5.4 min on 4 vCPUs (Intel Xeon)."]}}